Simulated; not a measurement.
{"formula": "BaSr2In6O12", "space_group": "P-6", "property": "lattice thermal conductivity", "of": {"temperature_K": 300}, "method": {"name": "the phonons' Boltzmann equation with three-phonon, four-phonon and isotope scattering, and wave-like tunnelling between branches, on forces from r²SCAN", "program": "The DFT code, phono3py 4.13 and FourPhonon 1.3, with our own scripts for the force constants", "known_error": "In our test of r²SCAN near 300 K on 44 crystals that are bonded in three dimensions, it lay typically 13% above single crystals' measured values and 50% above polycrystals', and one in ten was off by a factor of 2."}, "notes": ["The crystal is taken as perfectly ordered, and any mixing of its elements on one kind of site, as in a solid solution, would usually lower the conductivity, and greatly if their masses differ widely.", "The conductivity is a mean over directions, for the perfect lattice as it is at 0 K, whether or not that survives to this temperature.", "The force constants were fitted to the forces in 68 randomly displaced supercells, with Born charges found by perturbation theory with r²SCAN.", "The strongest bonds set the cubic forces' share, which says little of a loosely held atom.", "The carriers' medians are weighted by the heat that each mode carries, and that of the free path needn't be the product of the other two. These medians follow whichever modes still carry the heat, so more scattering can raise them.", "The carriers' speed along a direction is only its part that way, and the figures that name no direction are of the mean.", "Branches are counted from the lowest at each wavevector.", "The phonons' mesh has 325 wavevectors, and a listed mode's share of the heat is that of all its equivalent wavevectors together. The modes nearest Γ also stand for the longer waves that the mesh misses, so their shares, and those of the lowest frequencies, depend on the mesh.", "Tunnelling between branches is in the conductivity, and is left out of the shares of the heat and of the medians.", "Wavevectors q are in the reciprocal axes of the conventional cell.", "The remaining notes are on the crystal's structure and ground state.", "The gap in r²SCAN is typically 20 to 30% too narrow, by our tests."], "structure": {"cell": {"a": 9.996, "c": 3.313}, "sites": [["Ba", "1a", 0, 0, 0], ["Sr", "1c", "1/3", "2/3", 0], ["Sr", "1f", "2/3", "1/3", 0.5], ["In", "3j", 0.0016, 0.3506, 0], ["In", "3k", 0.3494, 0.3487, 0.5], ["O", "3j", 0.115, 0.8035, 0], ["O", "3j", 0.5223, 0.3969, 0], ["O", "3k", 0.1215, 0.52, 0.5], ["O", "3k", 0.2873, 0.104, 0.5]], "relaxed_in": "r²SCAN", "starting_structure": "a calculated one from the Alexandria database"}, "values": {"conductivity_W_per_m_K": 4.8, "conductivity_by_axis_W_per_m_K": {"a": 3.4, "b": 3.4, "c": 7.7}, "isotopically_pure_conductivity_W_per_m_K": 4.8, "conductivity_in_100_nm_grains_W_per_m_K": 3.4, "conductivity_by_axis_within_one_100_nm_grain_W_per_m_K": {"a": 2.1, "b": 2.1, "c": 6.1}, "frequency_below_which_heat_is_carried_in_100_nm_grains_cm-1": {"50%": 84, "90%": 188}, "percent_of_heat_by_the_lowest_three_branches_in_100_nm_grains": 39, "lattice_thermal_diffusivity_mm2_per_s": 1.9, "isochoric_heat_capacity_MJ_per_m3_K": 2.52, "heat_carriers": {"median_free_path_nm": 30, "median_speed_km_per_s": 2.8, "median_lifetime_ps": 8.9, "percent_of_heat_capacity_that_carries_half_the_heat": 0.82}, "heat_carriers_along_the_best_direction": {"median_speed_km_per_s": 2.1, "median_lifetime_ps": 4.8, "percent_of_heat_capacity_that_carries_half_the_heat": 1.7}, "heat_carriers_along_the_worst_direction": {"median_speed_km_per_s": 2.1, "median_lifetime_ps": 29, "percent_of_heat_capacity_that_carries_half_the_heat": 0.15}, "frequency_below_which_heat_is_carried_cm-1": {"50%": 56, "90%": 166}, "percent_of_heat_by_frequency_cm-1": {"0 to 25": 12, "25 to 50": 32, "50 to 75": 15, "75 to 100": 10, "100 to 125": 7, "125 to 150": 9, "150 to 175": 6, "175 to 200": 2, "200 to 225": 2, "over 225": 4}, "percent_of_heat_by_branch": {"1": 17, "2": 20, "3": 17, "4": 6, "5": 5, "6": 2, "7 to 63": 33}, "modes_that_carry_the_most_heat": [{"branch": 3, "at": "q = (1/5, 0, 0)", "equivalent_wavevectors": 6, "frequency_cm-1": 42, "speed_km_per_s": 5.3, "lifetime_ps": 33, "percent_of_heat": 9.9}, {"branch": 2, "at": "q = (1/5, 0, 1/13)", "equivalent_wavevectors": 12, "frequency_cm-1": 35, "speed_km_per_s": 3.1, "lifetime_ps": 35, "percent_of_heat": 6.4}, {"branch": 1, "at": "q = (1/5, 0, 0)", "equivalent_wavevectors": 6, "frequency_cm-1": 22, "speed_km_per_s": 2.8, "lifetime_ps": 67, "percent_of_heat": 5.7}, {"branch": 1, "at": "q = (1/5, 0, 1/13)", "equivalent_wavevectors": 12, "frequency_cm-1": 32, "speed_km_per_s": 2.8, "lifetime_ps": 29, "percent_of_heat": 4.3}, {"branch": 2, "at": "q = (1/5, 0, 0)", "equivalent_wavevectors": 6, "frequency_cm-1": 23, "speed_km_per_s": 2.8, "lifetime_ps": 42, "percent_of_heat": 3.5}, {"branch": 4, "at": "q = (1/5, 0, 1/13)", "equivalent_wavevectors": 12, "frequency_cm-1": 65, "speed_km_per_s": 4.7, "lifetime_ps": 8.1, "percent_of_heat": 3.4}, {"branch": 3, "at": "q = (0, 0, 1/13)", "equivalent_wavevectors": 2, "frequency_cm-1": 48, "speed_km_per_s": 5.8, "lifetime_ps": 22, "percent_of_heat": 3.0}, {"branch": 2, "at": "q = (1/5, 1/5, 1/13)", "equivalent_wavevectors": 12, "frequency_cm-1": 48, "speed_km_per_s": 2.9, "lifetime_ps": 16, "percent_of_heat": 2.1}], "heat_capacity_weighted_anharmonic_linewidth_percent_of_frequency": 2.5, "cubic_forces_at_classical_thermal_displacements_percent_of_harmonic": 17, "four_phonon_percent_of_heat_carrying_phonons_scattering": 7, "tunnelling_percent_of_conductivity": 10}, "ground_state": {"method": "r²SCAN", "program": "dft", "energy_above_hull_meV_per_atom": 18, "magnetic_order": "none"}, "notes_on_the_results": {"notes": ["The conductivity would be 8% higher without four-phonon scattering, and unchanged in the relaxation-time approximation.", "Our own correction for the longest sound waves, which phono3py's mesh samples poorly, gives 14% of the conductivity.", "The grains' walls are taken to scatter every phonon. The conductivity in grains includes 0.48 W/(m K) of tunnelling, which was calculated again with the walls' scattering added to the modes' widths. The values by axis within one grain include tunnelling.", "Tunnelling isn't calculated again for the mean values without four-phonon scattering and with one isotope of each element, but is held at 0.48 W/(m K).", "By the fitted force constants, the lowest optical mode at Γ is 42 cm⁻¹, moving the atoms mostly along c, with 88% of its kinetic energy on Ba; and the lowest mode of the waves that double the cell, at M, is 38 cm⁻¹, moving the atoms mostly along c, with 97% of its kinetic energy on Ba. Under 40 cm⁻¹ the fit can be off by tens of cm⁻¹, and can hide a weak instability. A mode can be low because its atoms are heavy, so these shares needn't show which atom is held most loosely.", "A separate calculation of its harmonic spectrum, by frozen waves, found no imaginary mode at its own wavevectors."]}, "run_times": {"this_property": ["Drawing of randomly displaced supercells: 3 s on 4 vCPUs (Intel Xeon).", "r²SCAN single point, 70 runs: from 7 s (84 atoms, 4 k-points) to 50 s (105 atoms, 2×2×2 k-mesh) on 16 vCPUs, summing to 15 min.", "r²SCAN single point, 2 runs (63 atoms, 4 k-points): 21 to 22 s each on 4 vCPUs (AMD EPYC).", "r²SCAN DFPT permittivity and Born charges with their ground state (21 atoms, 72 k-points, further k-points of its own for the field's response): 19 s on 16 vCPUs (AMD EPYC).", "phono3py and FourPhonon, phonon Boltzmann transport with three-phonon scattering and randomly sampled four-phonon processes, after a fit of force constants to given forces (21 atoms, 325 three-phonon q-points): 3.5 min on 16 vCPUs (Intel Xeon).", "Together these used 5.0 vCPU-hours."]}}